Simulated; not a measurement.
{"formula": "Ba2MgSi2O7", "space_group": "C2/c", "property": "relaxed structure and formation energy", "method": {"name": "r²SCAN", "program": "dft", "known_error": "On oxides and halides in our tests, it missed measured formation enthalpies by 0.07 eV per atom and volumes by 1% on average. Its competing phases and elements may have used any of our builds. Put on one zero, their energies agreed within 0.13 meV per atom in nine of ten, but about one magnetic run in fifty ended in another state."}, "notes": ["A learned potential took the relaxation's first steps, and DFT finished it. No distortion of lower symmetry was looked for, except any that an order of spins or orbitals brings, so the crystal may be unstable against one.", "The hull is built from a list of measured and predicted phases of these elements, in the same method. Most of those were relaxed by a learned potential and then loosely by DFT, which in a few left the potential's cell as it was.", "A label such as O1 counts that element's sites, in the structure's order.", "The formation energy is relative to bcc Ba, hcp Mg, diamond Si and O₂ molecules.", "The gap in r²SCAN is typically 20 to 30% too narrow, by our tests."], "values": {"formation_energy_eV_per_atom": -3.22, "energy_above_hull_meV_per_atom": 0, "cohesive_energy_eV_per_atom": 6.14, "band_gap_eV": 5.23, "gap_is_direct": false, "least_direct_gap_eV": 5.37, "density_g_per_cm3": 4.33, "volume_Å3_per_atom": 14.92, "magnetic_order": "none", "dimensions_of_bonding": 3, "is_polar": false, "nearest_neighbours_Å": {"Si–O": 1.61, "Mg–O": 1.95, "Ba–O": 2.7}, "neighbours": {"Ba": "8 O at 2.70 to 2.94 Å", "Mg": "4 O (2 at 1.95 and 2 at 1.96 Å) [MgO₄ tetrahedron, angles 101 to 118°]", "Si": "4 O (1 at 1.61, 2 at 1.63 and 1 at 1.67 Å) [SiO₄ tetrahedron, angles 104 to 116°]", "O1": "2 Si at 1.67 Å (142° apart) and 2 Ba at 2.94 Å", "O2 and O4": "1 Si at 1.63 Å, 1 Mg at 1.95 to 1.96 Å and 2 Ba at 2.73 to 2.85 Å", "O3": "1 Si at 1.61 Å and 3 Ba (1 at 2.70, 1 at 2.83 and 1 at 2.88 Å)"}, "shortest_distances_of_other_pairs_Å": {"Mg–Si": 3.08, "Si–Si": 3.17, "Ba–Si": 3.37, "Ba–Mg": 3.9}, "lowest_mixture_of_other_formulas": [{"formula": "BaSiO3", "space_group": "C2/c", "share_of_atoms": 0.417, "formation_energy_eV_per_atom": -3.243, "structure_is_from": "the Materials Project"}, {"formula": "Ba3MgSi2O8", "space_group": "P-3", "share_of_atoms": 0.389, "formation_energy_eV_per_atom": -3.221, "structure_is_from": "the Materials Project"}, {"formula": "Mg2SiO4", "space_group": "Pnma", "share_of_atoms": 0.194, "formation_energy_eV_per_atom": -3.079, "structure_is_from": "the Materials Project"}], "energy_above_that_mixture_meV_per_atom": -18}, "measured": ["The measured first step of the 4f–5d absorption, at the band's low-energy edge, of dilute Eu²⁺ in this crystal is 2.84 eV, from compiled spectroscopic data (assessed by Dorenbos, Journal of Materials Chemistry C, 2023).", "The measured Stokes shift of dilute Eu²⁺ in this crystal is 0.37 eV, from compiled spectroscopic data (assessed by Dorenbos, Journal of Materials Chemistry C, 2023).", "The measured 5d–4f emission of dilute Eu²⁺ in this crystal is 2.47 eV, as the absorption less the Stokes shift, from compiled spectroscopic data (assessed by Dorenbos, Journal of Materials Chemistry C, 2023).", "Measured on Ba2MgSi2O7 (phase not stated): band gap 7.44 eV (approximate, host of Eu-doped phosphor, photoluminescence excitation).", "Measured on Ba2MgSi2O7 (phase not stated): density 4.26 g/cm³ (Eu-doped)."], "structure": {"cell": {"a": 8.429, "b": 10.739, "c": 8.463, "beta": 110.77}, "sites": [["Ba", "8f", 0.2264, 0.0437, 0.4742], ["Mg", "4e", 0, 0.7417, 0.25], ["Si", "8f", 0.1145, 0.2835, 0.1367], ["O", "4e", 0, 0.3343, 0.25], ["O", "8f", 0.0291, 0.3523, 0.9551], ["O", "8f", 0.1105, 0.1337, 0.132], ["O", "8f", 0.1983, 0.1567, 0.7673]], "relaxed_in": "r²SCAN", "before_relaxation": {"source": "a calculated one from the Materials Project", "space_group": "C2/c", "cell": {"a": 8.425, "b": 10.749, "c": 8.458, "beta": 110.64}, "sites": [["Ba", "8f", 0.2265, 0.0444, 0.4739], ["Mg", "4e", 0, 0.7421, 0.25], ["Si", "8f", 0.1146, 0.2832, 0.1366], ["O", "4e", 0, 0.3336, 0.25], ["O", "8f", 0.0291, 0.3516, 0.955], ["O", "8f", 0.1108, 0.1337, 0.1321], ["O", "8f", 0.1986, 0.1571, 0.7677]]}}, "notes_on_the_results": {"notes": ["Through its 8 O, Ba shares edges with 5 Ba and 3 Si, and corners with 1 Ba, 4 Mg and 3 Si. Through its 4 O, Mg shares corners with 8 Ba and 4 Si. Through its 4 O, Si shares edges with 3 Ba, and corners with 3 Ba, 2 Mg and 1 Si (Si–O–Si 142°).", "Another structure of this formula, one from the Materials Project in space group P-42_1m, lies 1 meV per atom below the crystal, which counts as a tie, and its volume is about 2% larger.", "The relaxed crystal is itself among the listed phases, one from the Materials Project, and the Materials Project or the COD lists a sample in its space group.", "No moments survive from a start with parallel spins.", "The band gap is indirect, from the zone-boundary point k = (0, 1, 0) to Γ. The least direct gap lies at Γ. Here k is in the reciprocal axes of the conventional cell."]}, "run_times": {"relaxation_and_ground_state": ["The learned potential PET-MAD, first guess at the structure, which DFT may not use (24 atoms): 13 s on 4 vCPUs (AMD EPYC).", "r²SCAN single point, 2 runs (24 atoms): 8 s (30 k-points, spin-polarised) and 10 s (120 k-points) on 16 vCPUs (AMD EPYC).", "r²SCAN relaxation (24 atoms, 30 k-points, 5 steps): 7 s on 16 vCPUs (AMD EPYC).", "r²SCAN single point with band energies (24 atoms, 30 k-points, bands at 72 k-points): 13 s on 16 vCPUs (AMD EPYC).", "r²SCAN single point with band energies (24 atoms, 30 k-points, bands at 10 k-points): 16 s on 4 vCPUs (AMD EPYC).", "Together these used 12 vCPU-minutes."]}}